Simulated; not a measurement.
{"formula": "Ti2IrS6", "space_group": "C2/m", "property": "electric field gradients and quadrupole couplings", "method": {"name": "r²SCAN+rVV10", "program": "dft", "known_error": "These runs use's own PAW data, which differ from the ground state's."}, "notes": ["The gradients are for atoms at rest. Vzz is the tensor's principal value of largest size. A coupling is the size of eQVzz/h, for the isotope's tabulated quadrupole moment Q (Stone, IAEA, INDC(NDS)-0833, 2021). A site's number counts its element's sites in the structure's order.", "Spin–orbit coupling is left out, which can move the gradients at and beside Ir. In our tests it moved some heavy elements' by next to nothing, and Bi's in Bi₂Se₃ by over half."], "caution": "Some of these results are doubtful; see the notes after them.", "structure": {"cell": {"a": 15.23, "b": 3.422, "c": 6.989, "beta": 110.09}, "sites": [["Ti", "4i", 0.3415, 0, 0.685], ["Ir", "2a", 0, 0, 0], ["S", "4i", 0.1663, 0, 0.0807], ["S", "4i", 0.1679, 0, 0.568], ["S", "4i", 0.5038, 0, 0.7647]], "relaxed_in": "r²SCAN+rVV10", "starting_structure": "a calculated one from the Alexandria database"}, "values": {"sites": {"Ti": {"Vzz_1e21_V_per_m2": -3.53, "asymmetry": 0.49, "isotope": "49Ti", "quadrupole_coupling_size_MHz": 21.1, "highest_NQR_line_MHz": 4.4}, "Ir": {"Vzz_1e21_V_per_m2": 16.2, "asymmetry": 0.07, "Vzz_axis": "at 70° to its shortest bond (to S)", "isotope": "191Ir", "quadrupole_coupling_size_MHz": 320, "highest_NQR_line_MHz": 160}, "S1": {"Vzz_1e21_V_per_m2": 11.0, "asymmetry": 0.2, "isotope": "33S", "quadrupole_coupling_size_MHz": 18.5, "highest_NQR_line_MHz": 9.33}, "S2": {"Vzz_1e21_V_per_m2": 3.79, "asymmetry": 0.97, "isotope": "33S", "quadrupole_coupling_size_MHz": 6.36, "highest_NQR_line_MHz": 3.65}, "S3": {"Vzz_1e21_V_per_m2": -10.1, "asymmetry": 0.32, "isotope": "33S", "quadrupole_coupling_size_MHz": 17.0, "highest_NQR_line_MHz": 8.62}}}, "ground_state": {"method": "r²SCAN+rVV10", "program": "dft", "energy_above_hull_meV_per_atom": 71, "magnetic_order": "none"}, "notes_on_the_results": {"notes": ["By Löwdin's projections in the DFT code, Ir's d orbitals hold 7.76 electrons, and dxy + dx²−y² − (dxz + dyz)/2 − dz² is +0.07, with z along the axis of Vzz. These counts move charge from anions to cations, so they compare only between sites with like neighbours, and to about 0.03 electron. A positive imbalance makes Vzz more positive, but uneven p orbitals, which aren't counted, often outweigh it.", "The gradient at Ir is less sure than the known error says.", "At Ti, S1, S2 and S3, a coarser mesh of k-points may change the gradient by up to a quarter, or by 0.04 × 10²¹ V/m² where it is small.", "Where the asymmetry is near 1, Vzz's sign and axis say little."]}, "run_times": {"this_property": ["r²SCAN+rVV10 single point with electric field gradients (9 atoms, 2,450 k-points): 1.7 min on 4 vCPUs (Intel Xeon).", "r²SCAN+rVV10 single point with electric field gradients on a coarser k-mesh as a check (9 atoms, 1,323 k-points): 66 s on 4 vCPUs (Intel Xeon).", "r²SCAN+rVV10 single point (9 atoms, 525 k-points): 12 s on 16 vCPUs (AMD EPYC).", "Together these used 14 vCPU-minutes."]}}